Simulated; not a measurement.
{"material": "amorphous SiO₂/largely crystalline HfO₂ with an oxide layer of 75% Ta and 25% B", "family": "dipole layers between amorphous silica and largely crystalline hafnia", "design": {"dopant": "Ta", "codopant": "B", "share": 25}, "added_cations_1e14_per_cm2": {"B": 1.81, "Ta": 5.44}, "method": "Learned potentials made this structure. NEP89 quenched the two films, and PET-MAD relaxed them, and then, with every mass set to 25 u, melted the middle of the stack at 5000 K, held it at 3200 K for 4.5 ps, cooled it to 1400 K in 9 ps and then to 100 K, and relaxed it. r²SCAN at 500 eV (PAW, Γ point, dipole correction) then relaxed it for up to 12 steps, towards 0.12 eV/Å. Atoms tagged 0 stayed where the potentials put them, and those tagged 2 moved as one body. The undoped stacks' and crystalline oxides' values were calculated beforehand in the DFT code, with the same PAW files. A threshold shift is the vacuum step of a blank, which is the same stack with a layer of HfO₂, less this stack's.", "check_against_measurements": "This method missed its check: for six elements, differences between mean shifts were 0.32 V off, where 0.25 was allowed and predicting no change gives 0.44. That supports a large change's direction, and not its size. The other quantities are unchecked.", "limits": "There is no silicon channel, gate metal or fixed charge, and the layer was put at the interface by hand. The potentials have no explicit long-range electrostatics. PET-MAD's energies favour large dipoles more than r²SCAN's do, so it probably exaggerates differences between layers. The slab's free faces can set its gap. The melt's height is fixed by an assumed volume for each oxide, which the added thickness mostly repeats.", "note": "This is one small glass. Its step scatters from glass to glass by 0.6 to 1.2 V, depending on the layer, so only the mean of many is a prediction. A state's shares are as the DFT code divides it among the atoms, and another division would give other shares.", "zero_of_the_shifts": "The blank only adds HfO₂ to HfO₂, which should shift nothing, yet its vacuum step lies 0.26 ± 0.05 V from that of the stack with no layer, for an unknown cause. So the zero of these shifts is unsure by about that much, and those from the blank were mostly more negative than the measured ones. This layer's mean shift is negative from the blank and positive from the stack with no layer, so the calculation doesn't show which way it moves a threshold.", "threshold_shift_of_all_cells_V": {"mean": -0.189, "standard_error": 0.071, "cells": 127, "mean_from_the_stack_with_no_layer": 0.075}, "r2SCAN": {"vacuum_step_hafnia_less_silica_eV": -1.071, "slab_gap_eV": 3.635, "highest_filled_state_shares": {"O": 0.94, "Si": 0.0, "Hf": 0.06, "Ta": 0.0, "B": 0.0}, "lowest_empty_state_shares": {"O": 0.35, "Si": 0.01, "Hf": 0.04, "Ta": 0.6, "B": 0.0}, "threshold_shift_V": -0.554, "largest_force_left_eV_per_angstrom": 0.114, "dopants": {"B": {"effective_coordination_number": 2.99, "oxygen_bond_angstrom": 1.377, "share_of_its_oxygens_on_Si": 0.33, "share_of_its_oxygens_on_Hf": 0.17}, "Ta": {"effective_coordination_number": 5.24, "oxygen_bond_angstrom": 1.956, "share_of_its_oxygens_on_Si": 0.25, "share_of_its_oxygens_on_Hf": 0.42}}, "Si_O_Si_bridges": 44, "oxygens_on_one_Si": 8, "O_O_bonds": 0}, "structure_from_the_learned_potentials": {"cell_angstrom": [10.5, 10.5, 30.0], "elements": "O Si O O O O O O O O O O O Si Si Si O O Si Si O O O O Si Si O Si Si O Si O Si O O O O Si O Si Si O O O Si O O O O O Si O O O O O O O Si O Si O Si O O Si Si Si Si O O O O Hf O O O Hf O O O Hf O O Hf O O Hf Hf O O Hf O O O O Hf O O O O Hf Hf O Hf O Hf Hf O Hf O O O Hf O O Hf O O Hf O O O Hf Hf O Hf O O O O Hf Hf O O Hf O O O O O Hf O O O O O Ta Ta O O O Ta O O O O O B O O O Ta O O Ta Ta B O O", "tags": "10011000111011110011001000001110011011000111110101101001111000011100110012112122211122112221111112212122222121121222112122112111221221122111222111111111111111111111111111", "positions_angstrom": [[8.876, 8.11, 12.938], [8.002, 7.991, 6.309], [7.133, 3.147, 7.68], [7.738, 6.665, 9.757], [2.741, 6.311, 11.129], [8.863, 3.274, 5.772], [6.727, 7.056, 5.922], [1.797, 2.548, 8.759], [0.254, 7.021, 11.633], [6.006, 3.895, 11.84], [3.822, 4.226, 13.379], [3.029, 1.208, 6.845], [0.517, 9.564, 11.875], [3.912, 0.478, 12.084], [10.099, 3.55, 11.759], [3.233, 5.474, 14.252], [7.755, 9.486, 5.647], [6.931, 1.698, 5.423], [4.442, 3.515, 12.057], [3.254, 9.601, 14.875], [6.109, 5.636, 8.055], [7.339, 0.576, 7.784], [0.001, 2.273, 10.838], [2.779, 5.827, 8.661], [5.842, 5.8, 6.468], [6.678, 1.872, 8.55], [9.803, 2.257, 8.228], [6.895, 0.259, 6.225], [4.253, 9.123, 9.864], [1.905, 6.026, 13.501], [1.412, 5.995, 11.966], [10.271, 7.116, 8.44], [10.006, 3.238, 6.909], [2.45, 0.719, 11.44], [4.521, 1.928, 12.363], [5.298, 10.439, 6.227], [5.104, 5.68, 10.274], [7.287, 3.004, 11.435], [10.113, 4.796, 7.355], [2.876, 5.554, 7.061], [8.895, 7.682, 9.099], [7.049, 2.123, 10.088], [8.595, 3.958, 11.281], [4.812, 10.109, 11.04], [9.918, 8.376, 11.735], [10.054, 3.322, 13.375], [8.03, 8.326, 7.894], [3.533, 3.859, 10.734], [1.516, 6.285, 6.476], [3.776, 10.186, 13.48], [1.567, 10.061, 10.728], [4.183, 9.732, 8.393], [7.568, 1.965, 12.634], [0.881, 2.665, 6.26], [4.234, 6.1, 6.337], [9.224, 8.683, 10.304], [4.529, 6.466, 14.482], [2.654, 8.914, 10.262], [3.527, 5.377, 10.088], [3.01, 3.944, 6.868], [10.464, 6.344, 7.016], [6.355, 4.455, 5.653], [4.367, 0.51, 7.431], [0.781, 4.596, 11.477], [0.769, 0.24, 9.474], [6.147, 6.552, 9.413], [2.219, 2.569, 7.179], [7.271, 3.165, 6.067], [0.442, 1.838, 9.343], [5.381, 7.987, 9.599], [9.401, 7.14, 6.01], [5.075, 1.674, 8.333], [7.367, 6.182, 15.802], [9.202, 10.051, 24.149], [4.058, 5.029, 19.516], [9.182, 7.133, 18.88], [5.702, 8.587, 22.755], [9.144, 5.642, 20.37], [2.202, 0.81, 22.569], [2.203, 3.335, 22.757], [7.453, 0.844, 24.525], [5.827, 2.908, 16.588], [2.179, 7.642, 19.224], [0.696, 9.274, 17.573], [7.451, 7.468, 23.045], [3.951, 6.095, 24.516], [6.861, 0.334, 14.094], [5.565, 0.926, 20.352], [2.203, 10.052, 24.15], [3.954, 8.903, 24.576], [9.2, 0.804, 22.566], [7.416, 8.255, 19.039], [7.543, 2.907, 17.488], [7.363, 4.689, 20.478], [4.031, 6.925, 17.244], [7.476, 1.582, 20.782], [9.329, 0.828, 20.407], [3.953, 0.845, 24.52], [2.203, 8.585, 22.758], [9.487, 4.365, 18.878], [5.703, 6.061, 22.564], [0.609, 3.415, 19.258], [3.952, 2.22, 23.05], [9.202, 3.33, 22.76], [5.702, 4.804, 24.146], [7.449, 3.654, 24.575], [3.951, 7.471, 23.047], [3.449, 1.194, 17.474], [7.451, 8.902, 24.572], [4.134, 8.51, 19.446], [3.907, 2.005, 20.956], [0.454, 3.652, 24.575], [7.474, 7.255, 20.894], [5.703, 10.053, 24.149], [9.204, 8.582, 22.757], [0.45, 6.093, 24.525], [0.223, 8.447, 19.369], [0.443, 2.058, 20.883], [9.206, 6.054, 22.564], [2.367, 0.672, 20.444], [2.197, 6.059, 22.566], [3.953, 3.654, 24.575], [1.909, 8.692, 14.699], [2.21, 5.993, 20.397], [0.452, 7.465, 23.05], [3.963, 7.124, 20.988], [5.758, 5.755, 20.506], [0.639, 4.703, 20.785], [0.453, 8.901, 24.577], [7.452, 6.096, 24.517], [3.754, 3.167, 16.982], [2.202, 4.803, 24.148], [7.451, 2.217, 23.051], [9.817, 1.721, 18.466], [6.005, 9.63, 19.557], [0.453, 2.216, 23.049], [5.702, 3.337, 22.755], [9.532, 3.407, 15.665], [0.63, 10.058, 20.486], [3.91, 9.901, 20.907], [5.705, 0.811, 22.568], [9.202, 4.802, 24.149], [0.45, 0.842, 24.521], [5.415, 4.969, 16.716], [5.117, 0.897, 16.112], [7.784, 0.4, 16.625], [8.864, 9.645, 19.461], [5.597, 6.95, 16.002], [0.576, 9.59, 15.818], [10.188, 0.704, 15.666], [5.729, 7.102, 19.057], [2.679, 5.127, 15.729], [8.511, 7.162, 14.602], [1.818, 4.914, 18.472], [9.352, 5.435, 14.287], [6.592, 8.482, 17.094], [5.214, 1.694, 18.51], [6.703, 2.632, 14.786], [7.009, 1.686, 13.843], [2.072, 1.933, 18.774], [4.555, 8.94, 15.604], [6.808, 8.222, 14.654], [8.972, 1.939, 16.791], [9.697, 8.226, 15.559], [2.482, 0.206, 15.864], [6.377, 9.984, 15.711], [3.494, 5.064, 17.479], [9.634, 4.069, 14.452], [3.155, 10.104, 18.612], [0.386, 7.17, 20.932]]}, "structure_after_r2SCAN": {"cell_angstrom": [10.5, 10.5, 30.0], "elements": "O Si O O O O O O O O O O O Si Si Si O O Si Si O O O O Si Si O Si Si O Si O Si O O O O Si O Si Si O O O Si O O O O O Si O O O O O O O Si O Si O Si O O Si Si Si Si O O O O Hf O O O Hf O O O Hf O O Hf O O Hf Hf O O Hf O O O O Hf O O O O Hf Hf O Hf O Hf Hf O Hf O O O Hf O O Hf O O Hf O O O Hf Hf O Hf O O O O Hf Hf O O Hf O O O O O Hf O O O O O Ta Ta O O O Ta O O O O O B O O O Ta O O Ta Ta B O O", "tags": "10011000111011110011001000001110011011000111110101101001111000011100110012112122211122112221111112212122222121121222112122112111221221122111222111111111111111111111111111", "positions_angstrom": [[8.952, 7.975, 12.91], [8.002, 7.991, 6.309], [7.133, 3.147, 7.68], [7.75, 6.656, 9.756], [2.793, 6.241, 11.147], [8.863, 3.274, 5.772], [6.727, 7.056, 5.922], [1.797, 2.548, 8.759], [0.329, 6.987, 11.537], [6.042, 3.86, 11.862], [3.804, 4.154, 13.316], [3.029, 1.208, 6.845], [0.536, 9.524, 11.869], [3.951, 0.434, 12.069], [10.136, 3.479, 11.773], [3.261, 5.388, 14.227], [7.755, 9.486, 5.647], [6.931, 1.698, 5.423], [4.473, 3.464, 12.016], [3.367, 9.469, 14.82], [6.109, 5.636, 8.055], [7.339, 0.576, 7.784], [0.014, 2.226, 10.823], [2.779, 5.827, 8.661], [5.842, 5.8, 6.468], [6.678, 1.872, 8.55], [9.803, 2.257, 8.228], [6.895, 0.259, 6.225], [4.262, 9.099, 9.848], [1.929, 5.979, 13.505], [1.448, 5.947, 11.964], [10.271, 7.116, 8.44], [10.006, 3.238, 6.909], [2.47, 0.671, 11.467], [4.562, 1.882, 12.33], [5.298, 10.439, 6.227], [5.132, 5.66, 10.279], [7.318, 2.965, 11.444], [10.113, 4.796, 7.355], [2.876, 5.554, 7.061], [8.895, 7.682, 9.099], [7.059, 2.128, 10.077], [8.63, 3.92, 11.328], [4.84, 10.089, 11.004], [9.963, 8.317, 11.706], [10.12, 3.16, 13.368], [8.03, 8.326, 7.894], [3.592, 3.802, 10.669], [1.516, 6.285, 6.476], [3.888, 10.119, 13.454], [1.586, 10.033, 10.727], [4.183, 9.732, 8.393], [7.607, 1.863, 12.578], [0.881, 2.665, 6.26], [4.234, 6.1, 6.337], [9.231, 8.674, 10.305], [4.582, 6.348, 14.439], [2.67, 8.883, 10.261], [3.558, 5.341, 10.07], [3.01, 3.944, 6.868], [10.464, 6.344, 7.016], [6.355, 4.455, 5.653], [4.367, 0.51, 7.431], [0.806, 4.541, 11.511], [0.803, 0.219, 9.465], [6.16, 6.539, 9.414], [2.219, 2.569, 7.179], [7.271, 3.165, 6.067], [0.45, 1.812, 9.327], [5.383, 7.964, 9.572], [9.401, 7.14, 6.01], [5.075, 1.674, 8.333], [7.477, 6.028, 15.758], [9.382, 9.758, 24.08], [4.246, 4.783, 19.409], [9.352, 6.885, 18.801], [5.882, 8.295, 22.686], [9.313, 5.393, 20.298], [2.382, 0.518, 22.5], [2.383, 3.043, 22.688], [7.633, 0.552, 24.456], [5.977, 2.726, 16.575], [2.352, 7.408, 19.174], [0.888, 9.054, 17.51], [7.631, 7.176, 22.976], [4.13, 5.802, 24.448], [7.033, 0.179, 14.05], [5.749, 0.671, 20.278], [2.383, 9.76, 24.081], [4.133, 8.61, 24.508], [9.38, 0.512, 22.497], [7.587, 8.008, 18.96], [7.689, 2.753, 17.474], [7.538, 4.432, 20.415], [4.173, 6.746, 17.214], [7.651, 1.309, 20.722], [9.507, 0.56, 20.342], [4.132, 0.552, 24.451], [2.382, 8.293, 22.689], [9.668, 4.122, 18.814], [5.883, 5.769, 22.495], [0.78, 3.17, 19.22], [4.132, 1.927, 22.981], [9.382, 3.038, 22.692], [5.882, 4.512, 24.077], [7.629, 3.362, 24.506], [4.131, 7.179, 22.978], [3.602, 0.996, 17.424], [7.631, 8.61, 24.503], [4.312, 8.254, 19.371], [4.083, 1.727, 20.883], [0.634, 3.359, 24.506], [7.644, 6.995, 20.814], [5.883, 9.761, 24.08], [9.384, 8.289, 22.688], [0.63, 5.8, 24.456], [0.39, 8.197, 19.288], [0.616, 1.786, 20.823], [9.386, 5.762, 22.495], [2.542, 0.402, 20.382], [2.376, 5.767, 22.498], [4.133, 3.362, 24.506], [2.037, 8.549, 14.614], [2.37, 5.749, 20.337], [0.632, 7.173, 22.982], [4.147, 6.848, 20.91], [5.938, 5.501, 20.43], [0.812, 4.435, 20.749], [0.633, 8.609, 24.508], [7.632, 5.803, 24.448], [3.889, 2.979, 16.927], [2.382, 4.511, 24.079], [7.631, 1.925, 22.982], [9.961, 1.486, 18.422], [6.185, 9.378, 19.501], [0.633, 1.924, 22.98], [5.882, 3.044, 22.686], [9.702, 3.252, 15.675], [0.801, 9.792, 20.413], [4.069, 9.616, 20.844], [5.885, 0.518, 22.499], [9.382, 4.51, 24.08], [0.63, 0.55, 24.452], [5.525, 4.789, 16.606], [5.258, 0.738, 16.033], [7.896, 0.236, 16.596], [9.037, 9.394, 19.381], [5.701, 6.788, 15.938], [0.705, 9.41, 15.768], [10.305, 0.513, 15.648], [5.92, 6.843, 18.971], [2.754, 4.983, 15.702], [8.63, 6.997, 14.561], [1.974, 4.69, 18.438], [9.492, 5.276, 14.293], [6.692, 8.313, 17.039], [5.388, 1.492, 18.438], [6.893, 2.457, 14.793], [7.149, 1.535, 13.814], [2.233, 1.69, 18.725], [4.664, 8.79, 15.54], [6.904, 8.056, 14.601], [9.1, 1.768, 16.767], [9.784, 8.072, 15.534], [2.602, 0.049, 15.825], [6.506, 9.812, 15.649], [3.631, 4.864, 17.423], [9.758, 3.91, 14.462], [3.385, 9.887, 18.54], [0.554, 6.902, 20.849]]}, "run_times": ["melt and quench of 2 cells with the learned potential PET-MAD, 64 runs (170 atoms): 2,229 to 7,857 s each on 4 vCPUs (AMD EPYC, Intel Xeon).", "r²SCAN relaxation, 128 runs (170 atoms): 117 to 1,176 s each on 16 vCPUs (AMD EPYC, Intel Xeon).", "HSE06 single point, 4 runs (170 atoms): 427 to 1,407 s each on 16 vCPUs (AMD EPYC, Intel Xeon)."]}